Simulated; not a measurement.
{"formula": "TiO2", "space_group": "I4_1/amd", "property": "the electronic and static permittivities, Born charges and optical vibrations at Γ", "method": {"name": "the dielectric response, starting from the crystal as relaxed in HSE06+D3", "program": "our DFT code", "run_in": "HSE06+D3", "as_run": ["Our DFT code calculated the response to a field and the vibrations at Γ by perturbation theory in HSE06+D3, for the relaxed crystal."], "by_quantity": ["birefringence: HSE06+D3, of the electrons alone, at long wavelengths; in size", "refractive index: HSE06+D3, of the electrons alone, at long wavelengths"], "in_general": "Perturbation theory gives the electronic permittivity and, except in most magnets, the Born charges. Where it can't take the ground state's functional, another stands in. Harmonic vibrations give the ions' part. Against measurements, r²SCAN's electronic permittivity was typically 5% off (HSE06's 2%), at worst 31% high or 66% low, and the top frequency 3%. Across 120 crystals, r²SCAN's static permittivity was typically 4% off below 20, and 21% above. Our DFT code gives the electrons' response and force constants. A repeat uses VASP. Our own scripts take slopes where runs give only forces or Berry phases, impose symmetry and sum rules, find the modes, and apply Gonze and Lee's formulas."}, "notes": ["Our DFT code calculated the response to a field and the vibrations at Γ by perturbation theory in HSE06+D3, for the relaxed crystal."], "structure": {"origin_choice": 2, "cell": {"a": 3.746, "c": 9.47}, "sites": [["Ti", "4a", 0, 0.75, 0.125], ["O", "8e", 0, 0.25, 0.0827]], "relaxed_in": "HSE06+D3", "starting_structure": "a measured one from the Crystallography Open Database"}, "values": {"electronic_permittivity": 5.28, "static_permittivity": 37.5, "refractive_index": 2.299, "birefringence": 0.066, "lowest_optical_vibration_at_Γ_in_cm⁻¹": 152, "highest_vibration_at_Γ_without_the_longitudinal_shift_in_cm⁻¹": 655, "highest_vibration_at_Γ_with_the_longitudinal_shift_in_cm⁻¹": 908}, "notes_on_the_results": {"notes": ["Electronic permittivity ε∞, with the ions held: 5.38 in the plane of a and b and 5.08 along c, with a mean of 5.28. Well below the gap and above the vibrations, the mean gives a refractive index of 2.299, and the birefringence is 0.066, with the lower index for a field along c.", "Born charges in e, as means over directions: Ti +5.99, O −2.99 (principal values −5.11, −2.76 and −1.12).", "Static permittivity, with the ions free and the cell held: 44.9 in the plane of a and b and 22.8 along c, with a mean of 37.5. Of the 32.3 that the ions add to the mean, 20.9 comes from the vibration at 258 cm⁻¹ (kinetic energy 63% O and 37% Ti), 5.91 from that at 364 cm⁻¹ (60% O and 40% Ti) and 5.41 from that at 448 cm⁻¹ (97% O). The polar vibrations' mean frequency, weighted by what each adds and taken over inverse squares, is 289 cm⁻¹.", "Optical vibrations at Γ, without the longitudinal shift, in cm⁻¹: 152 (×2), 186 (×2), 258* (×2), 364*, 406, 448* (×2), 525, 541, 574, 655 (×2). Those marked * are infrared-active. The lowest one's kinetic energy is 100% Ti, and the highest one's 100% O. With the field that a long polar wave brings, the highest frequency in any direction is 908 cm⁻¹, and that vibration's kinetic energy is 71% O and 29% Ti."]}, "run_times": {"this_calculation": ["Our DFT code, HSE06+D3 DFPT Γ-point phonons with their ground state (6 atoms, 243 k-points): 59 s on 16 vCPUs (AMD EPYC).", "Our DFT code, HSE06 single point (6 atoms, 75 k-points): 7 s on 16 vCPUs (Intel Xeon).", "Our DFT code, HSE06 DFPT permittivity and Born charges with their ground state (6 atoms, 75 k-points, 144-point k-mesh for the field's response in a reduced basis, 4×4×4 k-mesh for the exact exchange in that response): 12 min on 16 vCPUs (Intel Xeon).", "Together these used 3.4 vCPU-hours."]}}